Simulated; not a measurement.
{"formula": "KLaHgSe3", "space_group": "Cmcm", "property": "relaxed structure and formation energy", "method": {"name": "r²SCAN+rVV10", "program": "dft"}, "notes": ["A learned potential took the relaxation's first steps, and DFT finished it. No distortion of lower symmetry was looked for, except any that an order of spins or orbitals brings, so the crystal may be unstable against one.", "The values with spin–orbit coupling rest on a further run, with no atom moved. All the others leave it out.", "The hull is built from a list of measured and predicted phases of these elements, in the same method. Most of those were relaxed by a learned potential and then loosely by DFT, which in a few left the potential's cell as it was.", "A label such as Se1 counts that element's sites, in the structure's order.", "Our list of phases has no other structure of this formula, so none was compared.", "The gap in r²SCAN+rVV10 is typically 20 to 30% too narrow, by our tests.", "With spin–orbit coupling a gap in r²SCAN+rVV10 is usually too narrow, so it needn't be nearer the real one than the gap without."], "values": {"formation_energy_eV_per_atom": -1.466, "energy_above_hull_meV_per_atom": 16, "cohesive_energy_eV_per_atom": 3.8, "band_gap_eV": 1.65, "gap_is_direct": true, "least_direct_gap_eV": 1.65, "density_g_per_cm3": 5.68, "volume_Å3_per_atom": 29.98, "magnetic_order": "none", "formation_energy_with_spin_orbit_eV_per_atom": -1.475, "band_gap_with_spin_orbit_eV": 1.54, "least_direct_gap_with_spin_orbit_eV": 1.54, "dimensions_of_bonding": 3, "is_polar": false, "nearest_neighbours_Å": {"Hg–Se": 2.61, "La–Se": 3.03, "K–Se": 3.31}, "neighbours": {"K": "8 Se (2 at 3.31, 4 at 3.51 and 2 at 3.85 Å) and 2 Hg at 3.74 Å", "La": "6 Se (4 at 3.03 and 2 at 3.06 Å) [LaSe₆ octahedron]", "Hg": "4 Se (2 at 2.61 and 2 at 2.76 Å) [HgSe₄ tetrahedron, angles 105 to 115°]", "Se1": "2 Hg at 2.76 Å (105° apart), 2 La at 3.06 Å and 2 K at 3.31 Å", "Se2": "1 Hg at 2.61 Å, 2 La at 3.03 Å and 3 K (2 at 3.51 and 1 at 3.85 Å)"}, "shortest_distances_of_other_pairs_Å": {"La–Hg": 3.64}, "lowest_mixture_of_other_formulas": [{"formula": "KLaSe2", "space_group": "R-3m", "share_of_atoms": 0.667, "formation_energy_eV_per_atom": -2.097, "structure_is_by_analogy": true}, {"formula": "HgSe", "space_group": "P3_221", "share_of_atoms": 0.333, "formation_energy_eV_per_atom": -0.254, "structure_is_from": "the Materials Project"}], "energy_above_that_mixture_meV_per_atom": 16}, "structure": {"cell": {"a": 4.377, "b": 14.406, "c": 11.413}, "sites": [["K", "4c", 0, 0.2514, 0.25], ["La", "4a", 0, 0, 0], ["Hg", "4c", 0, 0.5406, 0.25], ["Se", "4c", 0, 0.9242, 0.25], ["Se", "8f", 0, 0.3622, 0.5572]], "relaxed_in": "r²SCAN+rVV10", "before_relaxation": {"source": "a calculated one from the Open Quantum Materials Database", "space_group": "Cmcm", "cell": {"a": 4.419, "b": 14.917, "c": 11.529}, "sites": [["K", "4c", 0, 0.2512, 0.25], ["La", "4a", 0, 0, 0], ["Hg", "4c", 0, 0.5397, 0.25], ["Se", "4c", 0, 0.9254, 0.25], ["Se", "8f", 0, 0.3669, 0.5557]]}}, "notes_on_the_results": {"notes": ["Through its 6 Se, La shares edges with 2 La and 4 Hg, and corners with 2 La (La–Se–La 138°). Through its 4 Se, Hg shares edges with 4 La, and corners with 2 Hg (Hg–Se–Hg 105°). That count leaves out K.", "The formation energy is relative to bcc K, double hcp La, solid Hg and trigonal Se.", "The HgSe in the mixture lies 24 meV per atom below its usual form, which is in space group F-43m (COD 9000047).", "No moments survive from a start with parallel spins.", "The band gap is direct, at Γ."], "on_the_method": {"known_error": "On compounds with a large volume per atom in our tests, it missed measured formation enthalpies by 0.06 eV per atom and volumes by 1.7% on average. Its competing phases and elements may have used any of our builds. Put on one zero, their energies agreed within 0.13 meV per atom in nine of ten, but about one magnetic run in fifty ended in another state."}}, "run_times": {"relaxation_and_ground_state": ["The learned potential PET-MAD, first guess at the structure, which DFT may not use (12 atoms): 11 s on 4 vCPUs (Intel Xeon).", "r²SCAN+rVV10 single point, 3 runs (12 atoms): from 14 s (24 k-points) to 35 s (120 k-points) on 4 vCPUs (Intel Xeon), summing to 71 s.", "r²SCAN+rVV10 relaxation (12 atoms, 24 k-points, 7 steps): 26 s on 4 vCPUs (Intel Xeon).", "r²SCAN+rVV10 single point with band energies (12 atoms, 24 k-points, bands at 56 k-points): 9 s on 16 vCPUs (AMD EPYC).", "r²SCAN+rVV10 single point with band energies, 2 runs (12 atoms, 24 k-points): 16 s (bands at 4 k-points) and 20 s (bands at 10 k-points) on 4 vCPUs (Intel Xeon).", "r²SCAN+rVV10+SOC single point with band energies, 2 runs (12 atoms, 24 k-points): 10 s (with a search for the band edges over many further k-points) and 20 s (bands at 11 k-points) on 16 vCPUs.", "Together these used 20 vCPU-minutes."]}}